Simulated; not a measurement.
{"formula": "TlIn2GaF6", "space_group": "R-3", "property": "band gap", "method": {"name": "HSE06, without phonons or spin–orbit coupling, but for the values that name the coupling", "program": "dft", "known_error": "In our tests on 31 oxides and halides of Zn, Cd, Ga, In, Ge, Sn or Sb, HSE06's gap was nearly always narrower than the measured one, by 0.55 eV on average."}, "notes": ["HSE06's band edges were sought on its k-mesh, at points where the ground state's bands lie at or near their edges, and where its own levels pointed to a narrower gap. So a place that symmetry doesn't fix is usually taken from those bands, and is only rough.", "The change that spin–orbit coupling makes to the gap is from HSE06 made self-consistent with it.", "In our tests on five halides of Tl or Pb, HSE06's gap with the coupling was 0.4 to 1.0 eV narrower than the measured one.", "Coordinates of k are in the reciprocal axes of the conventional cell."], "values": {"band_gap_eV": 3.42, "gap_type": "indirect", "valence_top_at": "near k = (0.01, 0, 0.68)", "conduction_bottom_at": "near k = (0.28, 0.43, 0.53)", "least_direct_gap_eV": 3.67, "least_direct_gap_at": "near k = (0.29, 0.4, 0.52)", "band_gap_with_spin_orbit_eV": 3.32, "least_direct_gap_with_spin_orbit_eV": 3.56}, "structure": {"cell": {"a": 6.823, "c": 13.259}, "sites": [["Tl", "3a", 0, 0, 0], ["In", "6c", 0, 0, 0.2617], ["Ga", "3b", 0, 0, 0.5], ["F", "18f", 0.0248, 0.2304, 0.5891]], "relaxed_in": "r²SCAN", "starting_structure": "a calculated one from the Alexandria database"}, "ground_state": {"method": "r²SCAN", "program": "dft", "energy_above_hull_meV_per_atom": 42, "band_gap_eV": 2.93, "band_gap_with_spin_orbit_eV": 2.82, "magnetic_order": "none"}, "notes_on_the_results": {"notes": ["The remaining notes are on the crystal's structure and ground state.", "The crystal's relaxation began in space group P-1 with 10 atoms in the primitive cell, and ended within 0.03 Å of the higher symmetry of space group R-3."]}, "run_times": {"this_property": ["HSE06 single point with band energies, 2 runs (10 atoms): 14 s (3×3×3 k-mesh, bands at 3 k-points) and 35 s (60 k-points, bands at 13 k-points) on 16 vCPUs (Intel Xeon).", "HSE06+SOC single point with band energies (10 atoms, 3×3×3 k-mesh, bands at 3 k-points): 99 s on 16 vCPUs (Intel Xeon).", "Together these used 39 vCPU-minutes."]}}